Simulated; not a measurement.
{"formula": "LiRhTiO4", "space_group": "Imma", "property": "relaxed structure and formation energy", "method": {"name": "r²SCAN", "program": "dft", "known_error": "On oxides and halides in our tests, it missed measured formation enthalpies by 0.07 eV per atom and volumes by 1% on average. Its competing phases and elements may have used any of our builds. Put on one zero, their energies agreed within 0.13 meV per atom in nine of ten, but about one magnetic run in fifty ended in another state."}, "notes": ["A learned potential took the relaxation's first steps, and DFT finished it. No distortion of lower symmetry was looked for, except any that an order of spins or orbitals brings, so the crystal may be unstable against one.", "The hull is built from a list of measured and predicted phases of these elements, in the same method. Most of those were relaxed by a learned potential and then loosely by DFT, which in a few left the potential's cell as it was.", "In our tests the cohesive energies of 22 transition metals missed by 0.4 eV per atom on average, and a compound carries its elements' errors in proportion.", "A label such as O1 counts that element's sites, in the structure's order.", "The formation energy is relative to bcc Li, fcc Rh, ω-Ti (lower in r²SCAN than its usual form) and O₂ molecules.", "Our list of phases has no other structure of this formula, so none was compared.", "The relaxed crystal is itself among the listed phases, one from the Materials Project.", "In our tests on compounds of Rh, Ir, Pd, Pt or Au with oxygen or a halogen, the gap in r²SCAN was typically 30 to 50% narrower than HSE06's, which may itself be too wide."], "structure": {"cell": {"a": 5.918, "b": 6.11, "c": 8.186}, "sites": [["Li", "4e", 0, 0.25, 0.6296], ["Rh", "4a", 0, 0, 0], ["Ti", "4c", 0.25, 0.25, 0.25], ["O", "8h", 0, 0.0346, 0.2504], ["O", "8i", 0.2295, 0.25, 0.0106]], "relaxed_in": "r²SCAN", "before_relaxation": {"source": "a calculated one from the Materials Project", "space_group": "Imma", "cell": {"a": 5.96, "b": 6.168, "c": 8.337}, "sites": [["Li", "4e", 0, 0.25, 0.6289], ["Rh", "4a", 0, 0, 0], ["Ti", "4c", 0.25, 0.25, 0.25], ["O", "8h", 0, 0.0334, 0.2487], ["O", "8i", 0.232, 0.25, 0.013]]}}, "values": {"formation_energy_eV_per_atom": -2.265, "energy_above_hull_meV_per_atom": 0, "cohesive_energy_eV_per_atom": 5.56, "band_gap_eV": 1.38, "gap_is_direct": true, "least_direct_gap_eV": 1.38, "density_g_per_cm3": 4.98, "volume_Å3_per_atom": 10.57, "magnetic_order": "none", "dimensions_of_bonding": 3, "is_polar": false, "nearest_neighbours_Å": {"Ti–O": 1.96, "Li–O": 1.97, "Rh–O": 2.05}, "neighbours": {"Li": "4 O (2 at 1.97 and 2 at 2.00 Å) [LiO₄ tetrahedron, angles 107 to 121°]", "Rh": "6 O (4 at 2.05 and 2 at 2.06 Å) [RhO₆ octahedron, angles 83 to 97°]", "Ti": "6 O (2 at 1.96 and 4 at 1.98 Å) [TiO₆ octahedron, angles 83 to 97°]", "O1": "2 Ti at 1.98 Å, 1 Li at 2.00 Å and 1 Rh at 2.06 Å", "O2": "1 Ti at 1.96 Å, 1 Li at 1.97 Å and 2 Rh at 2.05 Å"}, "shortest_distances_of_other_pairs_Å": {"Rh–Ti": 2.95, "Ti–Ti": 2.96, "Rh–Rh": 3.05, "Li–Rh": 3.4, "Li–Ti": 3.44, "Li–Li": 3.56}, "lowest_mixture_of_other_formulas": [{"formula": "Li2TiO3", "space_group": "C2/c", "share_of_atoms": 0.429, "formation_energy_eV_per_atom": -2.871, "structure_is_from": "the Materials Project"}, {"formula": "Rh2O3", "space_group": "Pbcn", "share_of_atoms": 0.357, "formation_energy_eV_per_atom": -0.894, "structure_is_from": "the Materials Project"}, {"formula": "TiO2", "space_group": "I4_1/amd", "share_of_atoms": 0.214, "formation_energy_eV_per_atom": -3.326, "structure_is_from": "the Materials Project"}], "energy_above_that_mixture_meV_per_atom": -3}, "measured": ["Measured on LiTiRhO4 (spinel, Fd-3m): density 4.94 g/cm³ (X-ray)."], "notes_on_the_results": {"notes": ["Through its 4 O, Li shares corners with 6 Rh and 6 Ti. Through its 6 O, Rh shares edges with 2 Rh and 4 Ti, and corners with 6 Li. Through its 6 O, Ti shares edges with 4 Rh and 2 Ti, and corners with 6 Li.", "The TiO₂ in the mixture lies 14 meV per atom below its usual form, which is in space group P4_2/mnm (COD 9001681).", "No moments survive from a start with parallel spins.", "The band gap is direct, at the zone-boundary point k = (0, 0, 1). Here k is in the reciprocal axes of the conventional cell."]}, "run_times": {"relaxation_and_ground_state": ["The learned potential PET-MAD, first guess at the structure, which DFT may not use (14 atoms): 17 s on 4 vCPUs (AMD EPYC).", "r²SCAN single point, 2 runs (14 atoms): 8 s (288 k-points) and 11 s (4×4×4 k-mesh, spin-polarised) on 4 vCPUs (Intel Xeon 6975P-C).", "r²SCAN relaxation (14 atoms, 4×4×4 k-mesh, 6 steps): 16 s on 4 vCPUs (Intel Xeon Platinum 8488C).", "r²SCAN single point with band energies, 3 runs (14 atoms, 4×4×4 k-mesh): from 6 s (bands at 25 k-points) to 18 s (bands at 31 k-points) on 4 vCPUs, summing to 40 s.", "Together these used 6.1 vCPU-minutes."]}}